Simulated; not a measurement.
{"formula": "Pd9Cu2Bi", "space_group": "P4/mmm", "property": "optical response and colour of a metal", "method": {"name": "r²SCAN", "program": "dft", "known_error": "In our tests on 21 metals, its reflectance near 633 nm missed the measured one by 4 percentage points in the median, but by 19 to 28 in copper, TiN and AuAl₂, and in an earlier test by 38 in VN."}, "notes": ["The spectrum is that of independent particles, without local fields or spin–orbit coupling. The free electrons' damping isn't calculated, but taken as 0.1 eV. The transitions between bands are smeared by 0.1 eV, and their lifetimes, which would smooth peaks and dips, are left out.", "A reflectance is a flat surface's at normal incidence, and the colour is that of its mirror reflection in daylight. They and ε are means over polarisations. The film is free-standing and has that mean ε, and the sunlight is AM1.5G. The sphere is far smaller than the wavelength, and a value for a range is a mean over photon energy.", "The lowest plasmon is taken as the first energy at which ε₁ rises through zero with an ε₂ under 2, or under 5 if that zero is sharp."], "values": {"unscreened_plasma_energy_of_free_electrons_eV": 3.21, "least_unscreened_plasma_energy_over_polarisations_eV": 2.97, "polarisation_of_plasmon_and_onset": "across c", "lowest_plasmon_eV": null, "interband_onset_eV": null, "reflectance_percent": {"450 nm": 60, "550 nm": 64, "633 nm": 66, "650 nm": 67}, "permittivity_at_633_nm": {"ε1": -11, "ε2": 20}, "interband_ε2": {"0.5 eV": 141, "0.75 eV": 86, "1 eV": 57, "1.25 eV": 42, "1.5 eV": 33, "2 eV": 20, "3 eV": 11, "5 eV": 6.1}, "plasmonic_quality_−ε1/ε2_at_633_nm": 0.53, "colour_CIELAB": {"L*": 84, "a*": 0, "b*": 3, "C*": 3}, "sunlight_absorbed_by_an_opaque_piece_percent": 31, "daylight_through_a_10_nm_film_percent": 22, "width_of_hyperbolic_range_eV": 0.0, "absorption_of_a_small_sphere_in_water_um2_per_um3": {"400 to 700 nm": 16, "700 to 1350 nm": 3.4}, "mean_interband_ε2_from_800_to_2500_nm": 67}, "structure": {"cell": {"a": 4.001, "c": 11.368}, "sites": [["Pd", "1a", 0, 0, 0], ["Pd", "2e", 0, 0.5, 0.5], ["Pd", "2g", 0, 0, 0.3419], ["Pd", "4i", 0, 0.5, 0.1826], ["Cu", "2h", 0.5, 0.5, 0.3439], ["Bi", "1c", 0.5, 0.5, 0]], "relaxed_in": "r²SCAN", "starting_structure": "a calculated one from the Alexandria database"}, "ground_state": {"method": "r²SCAN", "program": "dft", "energy_above_hull_meV_per_atom": 33, "magnetic_order": "none"}, "notes_on_the_results": {"notes": ["The free electrons' plasma energy is 3.21 eV (3.3 across c and 3.0 along c). The plasmon is given for light polarised across c, where the crystal conducts best. That polarisation's ε₁ first rises through zero at 7.62 eV, but with an ε₂ of 2.8 that is too damped to count as a plasmon. With such a loss a zero counts only if its width is under a fifth of its energy, and this one's width is more than that energy. That polarisation has no plasmon up to 24 eV.", "For light polarised across c, the ε₂ of the transitions between bands is already over 1 at 0.3 eV, the lowest energy that is looked at, so no onset is given.", "At 633 nm, depending on the polarisation, it reflects 65% across c and 68% along c, a contrast of 3 points.", "The absorption of a small sphere of it in water has no strong, clear peak between 0.5 and 5 eV, but rises to 83 μm² per μm³ by 5 eV. The sphere's plasmon needs ε₁ near −3.5 and a small ε₂.", "From 0.3 eV, the lowest energy that is looked at, to 0.45 eV, ε₁ is negative for one polarisation and positive for another, and that is the widest of several such stretches. But to count as hyperbolic it has to be larger in size than ε₂ in both, and no such range is 0.05 eV wide. Within that stretch it comes nearest at 0.36 eV, where ε is −25 + 156i across c and 13 + 196i along c."]}, "run_times": {"this_property": ["r²SCAN single point with independent-particle optics (12 atoms, 324 k-points, 162-point k-mesh for the optics, 210 bands, k·p interpolation between the k-points): 2.5 min on 4 vCPUs (AMD EPYC)."]}}